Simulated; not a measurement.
{"step": "AlH2(Cp)* → AlH2* + (Cp)*", "abbreviations": {"Cp": "cyclopentadienyl, C5H5"}, "face": "Al₃Sc(111)", "about": "Part of a network of reactions for the thermal atomic layer deposition of Al3Sc on itself. The slab was cut from the crystal at rev-vdW-DF2's lattice (a = 4.094 Å), and is 7.3 Å thick, with its lowest 50% of atoms held and Al and Sc outermost. In rev-vdW-DF2 it had the lowest surface energy of 9 endings of 5 low-index faces that aren't polar, each in its smallest cell, at chemical potentials midway between those of the film's equilibria with its two neighbouring solids. In rev-vdW-DF2's tests of this slab with Cl, CO and an adatom, a finer k-mesh than the energies' moved an energy of adsorption by up to 0.03 eV (2.3%), a wider cell (where the site was the same) by 0.04 eV (2.8%), and more held layers by 0.11 eV (7.6%), where the percentages are of those energies' mean size.", "method": "Plane-wave PAW DFT in our DFT code. rev-vdW-DF2 made the structures and vibrations, from starts that learned potentials proposed, and r²SCAN+rVV10, optB88-vdW and RPBE are single points on those structures. optB88-vdW is close kin to rev-vdW-DF2, so their agreement shows little, and RPBE has no dispersion, so it binds large fragments too weakly. A star marks what is adsorbed. Each fragment is alone in its cell on a clean face, where a film that grows is crowded and rough. Energies are electronic, with no zero-point energy unless they say so. The slab is Al48Sc16, with its lowest 32 atoms held, in a cell of 1.16 nm² by 25 Å, with a dipole correction. Its k-mesh is 2×2 shifted for structures and 3×3 shifted for energies, which are extrapolated from a Gaussian smearing of 0.2 eV. Each energy had a search for lower electronic states. rev-vdW-DF2's also tested for a magnet, and the other methods have spin only where it found one. Wavenumbers are with the slab held still, so by the reduced mass the stretch of a bond to one of its atoms is too low, by up to about half where that atom is much the lighter. Reactants and products are each at their lowest found, and apart, from runs that aren't among those timed here. Free molecules and solids were relaxed in rev-vdW-DF2 too, in cells and meshes of their own, and each method has one cutoff for them and the slab. Atoms count as bonded within 1.22 times the sum of their covalent radii plus 0.1 Å, and hollows of different stacking aren't told apart.", "search": "The learned potential PET-MAD began 32 scans, and refined the lowest, which it also tried at 24 other places. Another learned potential climbed from 32 copies of the lowest tops. DFT tried 3 of the lowest paths, and a lower one may exist. Moves between sites and conformers are taken to be faster than the step. One calculator jumped between all these structures, which is the likely cause of any warning on its trajectory's energy.", "known_errors": ["Against 15 barriers of small molecules on Ru, Rh, Ir and NiAl, derived from measurements (three are those of functionals that match molecular beams, one of them RPBE), the mean absolute error was 0.41 eV (46% of the mean size) in rev-vdW-DF2, 0.50 (55%) in r²SCAN+rVV10, 0.35 (39%) in optB88-vdW and 0.16 (18%) in RPBE. On average rev-vdW-DF2 put the 7 from the gas 0.56 eV (77%) too low, the 5 splittings on the surface 0.29 eV (31%) too low and the 3 recombinations 0.28 eV (22%) too high. In rev-vdW-DF2, 29 differences between them of over 0.2 eV (0.87 on average) were 58% off, and 86% had the right sign. So rev-vdW-DF2 missed our pass mark (0.2 eV and 25%, with differences under 50% off and 85% right in sign). RPBE met it. Trends between faces are barely tested. No measured case had a halogen, a precursor or a large ligand, or was on Mo or a silicide.", "In all 26 whole reactions that were checked against tabulated enthalpies (of metal halides, carbonyls and RuO₄), all four methods put the way from the gaseous precursor to the film too far uphill, by a mean 1.6 to 1.9 eV a molecule (47% to 57% of the mean size). Their spread doesn't show this error, and how it's shared among the steps is unknown.", "A random 162 steps were searched again on PET-MAD alone, about three times as hard and from another seed. In rev-vdW-DF2 its top was over 0.1 eV lower (about 14% of a typical barrier) in 24, and that much higher in 11. Only 10 of the lower ones were converged saddles that lead to the products, and those were at most 0.5 eV lower.", "As a test of the program alone, VASP made r²SCAN+rVV10 single points on the same structures for 1099 steps of smaller fragments without spin. Its barriers differed from our DFT code's by a mean 0.004 eV (0.6% of their mean size), and by at most 0.03."], "outcome": "The top is a saddle that was converged on DFT's forces, with a negative curvature along its mode. DFT relaxations from its two sides gave the structures before and after it. Those could stop at 0.05 eV/Å, so either may be a shelf and no true minimum.", "top_above_the_reactants_eV": {"rev-vdW-DF2": 0.12, "r²SCAN+rVV10": 0.19, "optB88-vdW": 0.14, "RPBE": 0.22, "range": "0.10 eV, 60% of their mean size (0.07 eV without RPBE)"}, "top_above_the_free_molecule_eV": {"rev-vdW-DF2": -1.63, "r²SCAN+rVV10": -1.68, "optB88-vdW": -1.63, "RPBE": -0.51, "range": "1.17 eV, 86% of their mean size (0.05 eV without RPBE)", "signs": "agree"}, "reaction_energy_eV": {"rev-vdW-DF2": -0.98, "r²SCAN+rVV10": -0.92, "optB88-vdW": -0.92, "RPBE": -0.81, "range": "0.17 eV, 19% of their mean size (0.06 eV without RPBE)", "signs": "agree"}, "rates": {"about": "By transition-state theory, at kT/h over the highest in free energy of the top and the two sides, with no tunnelling, diffusion or count of equivalent paths. Where two fragments meet, a constant is per site, and is to be multiplied by both coverages. The adsorbate's atoms vibrate harmonically on a rigid slab, with imaginary modes and those under 50 cm⁻¹ raised to that, which understates the entropy of what is loosely bound.", "°C": [200, 300, 400], "forward": {"rev-vdW-DF2_zero_point_change_to_the_top_eV": -0.02, "rev-vdW-DF2_prefactor_over_the_top_at_300_°C_per_s": "4.2e+12", "log10_rate_constant_per_s": {"rev-vdW-DF2": [11.5, 11.8, 11.9], "r²SCAN+rVV10": [10.8, 11.1, 11.4], "optB88-vdW": [11.3, 11.6, 11.8], "RPBE": [10.4, 10.8, 11.1], "range": [1.1, 1.0, 0.8], "range_without_RPBE": [0.7, 0.7, 0.5]}}, "backward": {"rev-vdW-DF2_zero_point_change_to_the_top_eV": -0.04, "rev-vdW-DF2_prefactor_over_the_top_at_300_°C_per_s": "3.9e+12", "log10_rate_constant_per_s": {"rev-vdW-DF2": [1.3, 3.3, 4.7], "r²SCAN+rVV10": [1.2, 3.2, 4.6], "optB88-vdW": [1.7, 3.6, 5.0], "RPBE": [2.0, 3.9, 5.2], "range": [0.8, 0.7, 0.6], "range_without_RPBE": [0.5, 0.4, 0.4]}}, "from_the_gas": {"about": "Of an ideal gas that is trapped at every collision, and then either leaves or takes this step, on 15 sites a nm².", "collisions_per_site_and_s_at_10_Pa": [8300.0, 7600.0, 7000.0], "log10_chance_per_collision": {"rev-vdW-DF2": [0.0, 0.0, 0.0], "r²SCAN+rVV10": [0.0, 0.0, 0.0], "optB88-vdW": [0.0, 0.0, 0.0], "RPBE": [-0.2, -0.8, -1.3], "range": [0.2, 0.8, 1.3], "range_without_RPBE": [0.0, 0.0, 0.0]}}}, "in_rev-vdW-DF2": {"apart": {"AlH2(Cp)*": "Al to 2 Al and 1 Sc; C to 1 Sc; H to 1 Al; H to 1 Sc", "AlH2*": "Al to 2 Al and 1 Sc; H to 1 Sc", "(Cp)*": "C to 1 Sc (×5)"}, "along_the_path": {"before": {"eV_against_the_top_on_the_structures_mesh": -0.01, "parting_Al1–C10_Å": 2.26, "bonded": "Al to 2 Al and 1 Sc; C to 1 Sc; H to 1 Sc"}, "top": {"eV_against_the_top_on_the_structures_mesh": 0.0, "parting_Al1–C10_Å": 2.53, "bonded": "Al to 2 Al and 1 Sc; C to 1 Sc; C to 1 Al; H to 1 Sc"}, "after": {"eV_against_the_top_on_the_structures_mesh": -1.0, "parting_Al1–C10_Å": 3.89, "bonded": "Al to 2 Al and 1 Sc; C to 1 Sc (×5); H to 1 Sc"}}, "at_the_top": {"bonds_to_the_slab_Å": {"Al1–Al(s)": [2.73, 2.8], "Al1–Sc(s)": [2.8], "C4–Sc(s)": [2.51], "C6–Al(s)": [2.51], "H12–Sc(s)": [2.07]}, "own_bonds_Å": {"C2–C4": 1.4, "C4–C6": 1.45, "C6–C8": 1.42, "Al1–C10": 2.53, "C2–C10": 1.44, "C8–C10": 1.41, "Al1–H12": 1.68, "Al1–H13": 1.6}, "bader_charge_e": -0.8, "bader_charges_e": {"Al1": 1.35, "C2": -0.07, "C4": -0.22, "C6": -0.29, "C8": -0.07, "C10": -0.24}, "work_function_eV": {"clean": 4.43, "with_it": 4.34}, "d_band_centre_of_the_bonded_atoms_when_clean_eV": 1.95, "largest_move_of_a_slab_atom_Å": 0.19, "wavenumbers_cm-1": "43i 67 81 89 138 150 172 201 239 397 493 561 577 602 693 735 757 802 817 842 865 965 997 1014 1030 1040 1099 1222 1320 1342 1388 1418 1488 1832 3014 3057 3060 3123 3129", "structure_Å": "Al1 0.00 0.00 2.08; C2 -0.96 2.72 2.98; H3 -1.89 2.20 3.23; C4 -0.87 4.00 2.44; H5 -1.70 4.72 2.35; C6 0.53 4.34 2.32; H7 0.92 5.36 2.26; C8 1.27 3.24 2.84; H9 2.35 3.21 2.98; C10 0.37 2.23 3.21; H11 0.63 1.40 3.88; H12 1.48 -0.78 1.95; H13 -0.89 -0.39 3.34; Sc(s) 1.45 -0.97 -0.11; Al(s) -1.47 -1.04 -0.07; Al(s) 0.04 1.53 -0.18; Sc(s) -1.41 4.02 -0.01; Al(s) 1.52 3.94 0.05"}}, "notes": ["No barrier was sought between the gas and its adsorbed state."], "run_times": ["a search for a fragment's poses with the learned potential PET-MAD (77 atoms): 769 s on 16 vCPUs (AMD EPYC).", "a search for a step's saddles with the learned potential PET-MAD (77 atoms): 2,048 s on 16 vCPUs (AMD EPYC).", "rev-vdW-DF2 search for a saddle and its ends in our DFT code, with the learned potential PET-MAD choosing the steps (77 atoms): 962 s on 16 vCPUs (AMD EPYC).", "rev-vdW-DF2 relaxation of a slab in our DFT code (64 atoms): 17 s on 16 vCPUs (AMD EPYC).", "rev-vdW-DF2 single point on a slab in our DFT code, with a search for lower electronic states, 3 runs (64 to 77 atoms): 14 to 201 s each on 16 vCPUs (AMD EPYC).", "r²SCAN+rVV10 single point on a slab in our DFT code, with a search for lower electronic states, 2 runs (64 to 77 atoms): 59 to 116 s each on 16 vCPUs (AMD EPYC).", "optB88-vdW single point on a slab in our DFT code, with a search for lower electronic states, 2 runs (64 to 77 atoms): 23 to 51 s each on 16 vCPUs (AMD EPYC).", "RPBE single point on a slab in our DFT code, with a search for lower electronic states, 2 runs (64 to 77 atoms): 12 to 35 s each on 16 vCPUs (AMD EPYC).", "searches for saddles and their ends with a learned potential, and not DFT (77 atoms): 28 s on one shared H100.", "rev-vdW-DF2 force constants of an adsorbate by finite differences in our DFT code, 3 runs (77 atoms): 322 to 562 s each on 16 vCPUs (AMD EPYC)."]}